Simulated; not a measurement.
{"formula": "TiAl2Ge", "space_group": "I4/mmm", "property": "plasma frequency and Fermi velocity", "method": {"name": "r²SCAN", "program": "The DFT code and BoltzTraP2 26.3.1", "known_error": "In our tests on 28 metals, its plasma frequencies missed the measured ones by 13% in the median and were mostly too high, most of all in the magnets Fe and FeSn, at 1.7 and 2.6 times the measured."}, "notes": ["BoltzTraP2 interpolated the bands from 330 irreducible k-points. The sums over the Fermi surface are at 300 K, without spin–orbit coupling. The plasma frequency is Drude's, unscreened. All electrons are taken to have one mean free path λ, which isn't calculated. Correlations that make electrons heavier are left out."], "values": {"plasma_frequency_eV": 3.44, "rms_fermi_velocity_1e5_m_per_s": 3.93, "resistivity_times_mean_free_path_1e-16_ohm_m2": 18.0, "lowest_plasma_frequency_eV": 3.29, "highest_plasma_frequency_eV": 3.72, "resistivity_times_mean_free_path_along_best_axis_1e-16_ohm_m2": 16.5, "resistivity_times_mean_free_path_along_worst_axis_1e-16_ohm_m2": 18.9}, "structure": {"cell": {"a": 3.769, "c": 8.724}, "sites": [["Ti", "2a", 0, 0, 0], ["Al", "4d", 0, 0.5, 0.25], ["Ge", "2b", 0, 0, 0.5]], "relaxed_in": "r²SCAN", "starting_structure": "a calculated one from the Alexandria database"}, "ground_state": {"method": "r²SCAN", "program": "dft", "energy_above_hull_meV_per_atom": 25, "magnetic_order": "none"}, "notes_on_the_results": {"notes": ["The plasma frequency is 3.29 eV in the ab plane and 3.72 along c, with a root mean square of 3.44. On their own k-mesh, these sums have 0.45 states per eV and atom at the Fermi level.", "The resistivity times λ is 18.9 × 10⁻¹⁶ Ω m² in the ab plane and 16.5 along c, with a harmonic mean of 18.0."]}, "run_times": {"this_property": ["r²SCAN single point with band energies, 3 runs (4 atoms, 864 k-points): from 7 s (bands at 114 k-points) to 10 s (bands at 320 k-points) on 4 vCPUs (AMD EPYC), summing to 27 s.", "BoltzTraP2, band interpolation and Boltzmann transport, 2 runs (4 atoms, 3 bands): 5 s (114 irreducible k-points) and 5 s (330 irreducible k-points) on 4 vCPUs (Intel Xeon).", "Together these used 2.5 vCPU-minutes."]}}